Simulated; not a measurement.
{"formula": "Ba3YRu2O9", "space_group": "P6_3/mmc", "property": "effective masses", "method": {"name": "r²SCAN without spin–orbit coupling or phonons, as the bare bands' conductivity masses, averaged over each edge's carriers at 300 K", "program": "The DFT code and BoltzTraP2 26.3.1", "known_error": "We have no test on magnets or on bands as narrow as its electrons' and holes', whose masses depend strongly on the functional, and whose real carriers often hop as small polarons."}, "notes": ["A carrier's mass is the harmonic mean over directions.", "The distance to the next band is the least at one k-point, among the states within 0.1 eV of the edge.", "The moments are held in their order, which a real crystal may have lost at 300 K. Another order, even of nearly the same energy, can halve or double a heavy mass.", "Values are capped at 50 mₑ. A heavier mass is only rough, and the interpolation's noise can make it far too light.", "The remaining notes are on the crystal's structure and ground state.", "r²SCAN can choose the wrong magnetic order, or give one to a crystal that really has none."], "caution": "Some of these results are doubtful; see the notes after them.", "structure": {"cell": {"a": 5.911, "c": 14.463}, "sites": [["Ba", "2b", 0, 0, 0.25], ["Ba", "4f", "1/3", "2/3", 0.0982], ["Y", "2a", 0, 0, 0], ["Ru", "4f", "1/3", "2/3", 0.6617], ["O", "6h", 0.5111, 0.0222, 0.25], ["O", "12k", 0.1757, 0.3514, 0.5886]], "relaxed_in": "r²SCAN", "starting_structure": "a calculated one from the Materials Project"}, "values": {"electron_mass_mₑ": 9.5, "electron_masses_by_direction_mₑ": {"in the ab plane": 6.6, "along c": "over 50"}, "electron_density_of_states_mass_mₑ": 14, "effective_density_of_conduction_states_at_300_K_per_cm3": 1.4e+21, "conduction_bottom_at": "A", "distance_to_the_next_conduction_band_of_its_spin_eV": 0.0, "hole_mass_mₑ": 4.5, "hole_masses_by_direction_mₑ": {"in the ab plane": 3.1, "along c": "over 50"}, "hole_density_of_states_mass_mₑ": 6.1, "effective_density_of_valence_states_at_300_K_per_cm3": 3.8e+20, "valence_top_at": "K", "distance_to_the_next_valence_band_of_its_spin_eV": 0.06}, "ground_state": {"method": "r²SCAN", "program": "dft", "energy_above_hull_meV_per_atom": 0, "magnetic_order": "antiferromagnetic"}, "notes_on_the_results": {"notes": ["Electrons, whose edge lies at A: 6.57 mₑ in the ab plane and 99 along c, with a harmonic mean of 9.54. Their density-of-states mass, with all bands and valleys, is 14.5 mₑ. Two bands of one spin meet at the edge.", "Holes, whose edge lies at K: 3.09 mₑ in the ab plane and 89 along c, with a harmonic mean of 4.55. Their density-of-states mass, with all bands and valleys, is 6.10 mₑ. At the edge's own wavevector, the next band of its spin lies 0.18 eV lower. Among the states within 0.1 eV of the edge, that vertical distance falls to about 0.06 eV.", "The gap of these bands, 0.70 eV, is well under HSE06's, 1.61, so their edges may be other states than the real ones, or have other shapes.", "The remaining notes are on the crystal's structure and ground state.", "Without a U, the gap in r²SCAN of a compound with moments on an open d shell can be several times too narrow.", "The ground state leaves out spin–orbit coupling, which is strong on Ru, and can change or remove the moments, and with them the order and any gap."]}, "run_times": {"this_property": ["r²SCAN single point with band energies, 4 runs (30 atoms, 147 k-points, spin-polarised): from 39 s (bands at 16 k-points) to 4.6 min (bands at 320 k-points) on 16 vCPUs (AMD EPYC), summing to 9.3 min.", "BoltzTraP2, band interpolation and Boltzmann transport (30 atoms, 12 bands, 90 irreducible k-points): 4 s on 4 vCPUs (AMD EPYC).", "Together these used 2.5 vCPU-hours."]}}